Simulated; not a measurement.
{"formula": "Sr3Cu2RuO9", "space_group": "P-3m1", "property": "Mössbauer parameters", "of": {"nucleus": "99Ru"}, "method": {"name": "r²SCAN", "program": "dft", "known_error": "In our tests its isomer shifts missed 11 measured ones by 0.06 mm/s on average, of a range of 1.9."}, "notes": ["The parameters are for atoms at rest. Velocities are for the γ ray of 89.4 keV. They are calculated without the U, on the structure and in the magnetic order that r²SCAN+U gave. The coupling is eQVzz, for the excited level's tabulated quadrupole moment Q of +231 mb (Stone, IAEA, INDC(NDS)-0833, 2021).", "The hyperfine field rests on the calculated magnetic order, leaves out its orbital and dipolar parts, which can be as large, and isn't given as a value. In our tests on two oxides, with parallel spins, it was 0.9 and 2.9 times the measured one.", "The isomer shift is against Ru metal, from the density at the nucleus by a straight line that is fitted to the measured shifts of 11 sites. Four of those are complex ions, which we calculated in salts of our own choice. We haven't compared this nucleus's calculated couplings with measured ones.", "The gradients are those of the magnetic state, whose order, uneven filling of the orbitals or slight distortion can give a site a gradient or an asymmetry that the structure's symmetry forbids.", "The gradient at Ru depends on how its open d shell is filled, which spin–orbit coupling, left out here, can change. In our tests on four salts of Fe with nearly degenerate d orbitals, the splittings were mostly 1.6 to 3 times too large.", "The remaining notes are on the crystal's structure and ground state.", "r²SCAN+U can choose the wrong magnetic order, or give one to a crystal that really has none."], "caution": "The crystal's structure or ground state is in some doubt; see the notes after the results.", "values": {"sites": {"Ru": {"isomer_shift_mm_per_s": 0.26, "quadrupole_coupling_mm_per_s": 0.06, "Vzz_1e21_V_per_m2": 0.77, "asymmetry": 0, "Vzz_axis": "along c", "contact_hyperfine_field_T": null}}}, "structure": {"cell": {"a": 5.475, "c": 6.767}, "sites": [["Sr", "1a", 0, 0, 0], ["Sr", "2d", "1/3", "2/3", 0.3201], ["Cu", "2d", "1/3", "2/3", 0.8413], ["Ru", "1b", 0, 0, 0.5], ["O", "3e", 0.5, 0, 0], ["O", "6i", 0.1644, 0.8356, 0.6617]], "relaxed_in": "r²SCAN+U (U = 3 eV on Cu)", "starting_structure": "a calculated one from the Alexandria database"}, "ground_state": {"method": "r²SCAN+U", "program": "dft", "energy_above_hull_meV_per_atom": 63, "magnetic_order": "antiferromagnetic", "kind_of_order_is_decided_in_this_method": false}, "notes_on_the_results": {"notes": ["At Ru the calculation gives a contact hyperfine field of size 21.8 T.", "By Löwdin's projections, Ru's d orbitals hold 5.95 electrons, and dxy + dx²−y² − (dxz + dyz)/2 − dz² is +0.02, with z along the axis of Vzz. These counts move charge from anions to cations, so they compare only between sites with like neighbours, and to about 0.03 electron. A positive imbalance makes Vzz more positive, but uneven p orbitals, which aren't counted, often outweigh it.", "The remaining notes are on the crystal's structure and ground state.", "The magnetic order is undecided, since the lowest states are too close to rank with confidence.", "The electrons with a U may settle in several states, and this is the lowest that a search found in this cell.", "The crystal comes out as a metal with its U, which suits insulators: a U favours moments, and an order of charges or orbitals that would open a gap can be missed.", "The ground state leaves out spin–orbit coupling, which is strong on Ru, and can change or remove the moments, and with them the order and any gap."]}, "run_times": {"this_property": ["r²SCAN single point (30 atoms, 36 k-points, spin-polarised): 39 s on 4 vCPUs (AMD EPYC).", "r²SCAN single point, 2 runs (30 atoms, 243 k-points, spin-polarised): 46 to 65 s each on 16 vCPUs (AMD EPYC).", "r²SCAN single point with electric field gradients, 2 runs (30 atoms, spin-polarised): 31 s (144 k-points) and 52 s (400 k-points) on 16 vCPUs (AMD EPYC).", "Together these used 54 vCPU-minutes."]}}